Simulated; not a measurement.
{"series": "Gd on Sb's site in different crystals", "what_changes": "the host, in order of its band gap", "about": "These values are gathered from the members' own records, and the series may have further members that aren't given here. A pair of members is compared in the methods that have both. The methods disagree on it if two put it in opposite orders, each by more than any stated margin, and it's otherwise too close to tell if one is within that margin. Signs are counted likewise. A percentage is null where the mean size is within the margin. Agreement between methods doesn't show that they're right.", "quantities": [{"quantity": "formation energy from the elements at 0 K, with the Fermi level in mid-gap, in eV", "methods_and_checks": ["The guest comes from its element at 0 K, and any atom that it replaces returns to its own, so no compound limits their chemical potentials. The Fermi level is in the middle of HSE06's gap, and each method has its own lowest charge there. The elements have r²SCAN's structures and magnetic orders in each method, but for weak moments and moves worth under 0.05 eV, and any change that r²SCAN found in a larger supercell is added in each. Unless it's noted otherwise, the r²SCAN and rev-vdW-DF2 values are VASP's, shifted by our DFT code's difference from it on single points in r²SCAN. The HSE06 value comes from the same code and supercells as its levels, with no dispersion forces. The rev-vdW-DF2 value comes from single points in VASP on r²SCAN's structures and spins, at each charge within 0.5 eV of the lowest in r²SCAN. HSE06's and rev-vdW-DF2's formation energies haven't been checked against measurements."], "members": [{"member": "BiSbTe3 (P2/m)", "note": "The 4f electrons of Gd are held in the core, in the metal too, which may move all these values alike by some tenths of an eV. Its 4f electrons are held in the core.", "r²SCAN+rVV10": -3.61, "HSE06": -3.7, "rev-vdW-DF2": -2.96}, {"member": "Sb2Se3 (Pnma)", "note": "The 4f electrons of Gd are held in the core, in the metal too, which may move all these values alike by some tenths of an eV. Its 4f electrons are held in the core.", "r²SCAN+rVV10": -4.51, "HSE06": -4.47, "rev-vdW-DF2": -3.91}], "agreement": {"margin": 0.1, "all methods": {"on_each_member's_sign": {"agree": 2, "disagree": 0}, "on_each_pair's_order": {"agree": 1, "disagree": 0}}, "HSE06 against r²SCAN+rVV10": {"on_each_member's_sign": {"agree": 2, "disagree": 0}, "on_each_pair's_order": {"agree": 1, "disagree": 0}, "mean_difference": -0.025, "mean_absolute_difference_as_percent_of_the_mean_size": 1.6, "mean_absolute_difference_in_changes_between_members_as_percent_of_their_mean_size": 14.4}, "rev-vdW-DF2 against r²SCAN+rVV10": {"on_each_member's_sign": {"agree": 2, "disagree": 0}, "on_each_pair's_order": {"agree": 1, "disagree": 0}, "mean_difference": 0.625, "mean_absolute_difference_as_percent_of_the_mean_size": 15.4, "mean_absolute_difference_in_changes_between_members_as_percent_of_their_mean_size": 5.6}}}]}